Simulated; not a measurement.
{"formula": "Mn3Pd4Cu", "space_group": "Fmmm", "property": "magnetic moments under pressure", "method": {"name": "r²SCAN, from cells of slightly less and more volume with the shape and atoms relaxed, at 0 K", "program": "dft", "known_error": "In our tests of r²SCAN on three strongly magnetic metals, the net moment's fall with pressure was within 12% of the measured one in two of them, but three times too small in YFe₂, and in 29 crystals whose d ln m/d ln V was 1 or more, another meta-GGA found no magnetic order in half, and typically differed by a factor of two in the rest."}, "notes": ["r²SCAN can give V, Cr or Mn moments that are too large, or that the real metal lacks, and may then make it far too soft. In one test, on ten metals in which a third or more of the atoms were of those elements and had at least 1 μB, three bulk moduli were 24 to 43% below the measured ones, and the rest within 18%.", "The remaining notes are on the crystal's structure and ground state.", "r²SCAN can give a metal moments that are too large, or that the real one lacks, and can choose the wrong order.", "r²SCAN's large moments on Mn made several metals' volumes over 5% too large in our tests."], "caution": "The crystal's structure or ground state is in some doubt; see the notes after the results.", "structure": {"cell": {"a": 5.676, "b": 7.153, "c": 11.329}, "sites": [["Mn", "4a", 0, 0, 0], ["Mn", "8i", 0, 0, 0.2545], ["Pd", "16j", 0.25, 0.25, 0.1242], ["Cu", "4b", 0, 0, 0.5]], "relaxed_in": "r²SCAN", "starting_structure": "a calculated one from the Alexandria database"}, "values": {"log_moment_slope_with_log_volume": 0.36, "hydrostatic_bulk_modulus_GPa": 148}, "ground_state": {"method": "r²SCAN", "program": "dft", "energy_above_hull_meV_per_atom": 0, "magnetic_order": "antiferromagnetic"}, "notes_on_the_results": {"notes": ["With 2% less and more volume (steps of 0.02 in ln V), and the shape and atoms relaxed, in the same magnetic order, the pressure changes by +3.10 and −2.80 GPa, which is a bulk modulus of 148 GPa. Each 1% of volume changes a by 0.38%, b by 0.24% and c by 0.38%.", "The integral of the spin density's size, which is 1.69 μB per atom, changes by −0.74% when squeezed and by +0.72% when stretched, so d ln m/d ln V is 0.36.", "The remaining notes are on the crystal's structure and ground state.", "The crystal's relaxation began in space group I4/mmm with 8 atoms in the primitive cell, and didn't keep that symmetry.", "Against the structure on which the magnetic orders were first compared, the lowest one's relaxation strains the crystal by up to 12.9%."]}, "run_times": {"this_property": ["r²SCAN relaxation in a fixed cell, 8 runs (16 atoms, 360 k-points, spin-polarised): from 25 s (1 step) to 1.7 min (3 steps) on 16 vCPUs, summing to 6.5 min."]}}